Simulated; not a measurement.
{"formula": "Ba2MnTiO6", "space_group": "R-3m", "property": "electronic permittivity and Born charges", "method": {"name": "HSE06 perturbation theory, with the ions held, on the structure from r²SCAN+U (U = 1.7 eV on Mn and 1.4 eV on Ti), in its magnetic order and averaged over that order's domains", "program": "dft", "known_error": "In our tests of HSE06 on 15 magnetic insulators, beside four in which it gave no value or didn't finish, the electronic permittivity was typically 6% from the measured one, and no crystal's mean error was much over 10%, except in two compounds of Eu, whose values were 20 and 51% too high."}, "notes": ["The indices and the reflectance, at normal incidence, hold well below the gap and above the vibrations, and the polarisability is by Clausius and Mossotti's relation. A single permittivity is a mean over directions, and the single index and the reflectance follow from the mean electronic permittivity. The principal indices are listed lowest first, and the birefringence is their spread.", "Tensors have x along a and y in the plane of a and b, and a Born tensor is that of the atom at its site's listed position, with a row for each direction of the field. An element's sites are numbered in the structure's order.", "The structure's stability wasn't tested in HSE06.", "The remaining notes are on the crystal's structure and ground state.", "In our tests on oxides, the gap in r²SCAN with a U missed measured ones by 0.5 eV on average, and was about as often too wide as too narrow.", "r²SCAN+U can choose the wrong magnetic order, or give one to a crystal that really has none."], "caution": "Some of these results are doubtful; see the notes after them.", "structure": {"cell": {"a": 5.694, "c": 27.866}, "sites": [["Ba", "6c", 0, 0, 0.1296], ["Ba", "6c", 0, 0, 0.2849], ["Mn", "3a", 0, 0, 0], ["Mn", "3b", 0, 0, 0.5], ["Ti", "6c", 0, 0, 0.4069], ["O", "18h", 0.1484, 0.8516, 0.4566], ["O", "18h", 0.1629, 0.8371, 0.039]], "relaxed_in": "r²SCAN+U (U = 1.7 eV on Mn and 1.4 eV on Ti)", "starting_structure": "a calculated one from the Materials Project"}, "values": {"electronic_permittivity": 5.31, "refractive_index": 2.3, "principal_refractive_indices": [2.254, 2.254, 2.402], "birefringence": 0.147, "reflectance_below_the_gap": 0.156, "electronic_polarisability_Å3_per_formula_unit": 18.4, "electronic_permittivity_tensor": [[5.08, 0, 0], [0, 5.08, 0], [0, 0, 5.77]], "born_charges_e": [{"site": "Ba1", "mean": 2.87, "tensor": [[2.99, 0, 0], [0, 2.99, 0], [0, 0, 2.63]]}, {"site": "Ba2", "mean": 2.91, "tensor": [[3.0, 0, 0], [0, 3.0, 0], [0, 0, 2.72]]}, {"site": "Mn1", "mean": 5.72, "tensor": [[6.01, 0, 0], [0, 6.01, 0], [0, 0, 5.14]]}, {"site": "Mn2", "mean": 3.65, "tensor": [[2.44, 0, 0], [0, 2.44, 0], [0, 0, 6.07]]}, {"site": "Ti", "mean": 6.06, "tensor": [[5.44, 0, 0], [0, 5.44, 0], [0, 0, 7.29]]}, {"site": "O1", "mean": -2.52, "tensor": [[-2.37, 0.45, 0.12], [0.45, -1.85, -0.07], [0.19, -0.11, -3.33]]}, {"site": "O2", "mean": -2.99, "tensor": [[-3.82, 1.25, -1.49], [1.25, -2.39, 0.86], [-1.62, 0.93, -2.76]]}]}, "ground_state": {"method": "r²SCAN+U", "program": "dft", "energy_above_hull_meV_per_atom": 26, "magnetic_order": "antiferromagnetic"}, "notes_on_the_results": {"notes": ["Those differ slightly, which adds to the error of any difference between the runs, and can by itself fail a check.", "The field's k-mesh was a little too coarse. So HSE06's response is corrected by half of the change that PBEsol+U shows from that mesh to a converged one, since HSE06's electronic permittivity changed by about that share in our tests. Uncorrected, the mean electronic permittivity is 5.28.", "The remaining notes are on the crystal's structure and ground state.", "The crystal lies 26 meV per atom above another structure of this formula, one from our own calculations in space group R3m."]}, "run_times": {"this_property": ["HSE06 single point (40 atoms, 12 k-points, spin-polarised): 95 s on 16 vCPUs (Intel Xeon).", "HSE06 DFPT permittivity and Born charges with their ground state (40 atoms, 12 k-points, spin-polarised): 68 min on 32 vCPUs (Intel Xeon).", "PBEsol+U single point (40 atoms, 16 k-points, spin-polarised): 33 s on 4 vCPUs (AMD EPYC).", "PBEsol+U single point (40 atoms, 80 k-points, spin-polarised): 51 s on 16 vCPUs (Intel Xeon).", "PBEsol+U single point with band energies, 2 runs (40 atoms, 80 k-points, spin-polarised): 39 s (bands at 25 k-points) and 79 s (bands at 73 k-points) on 16 vCPUs (Intel Xeon).", "PBEsol+U DFPT permittivity and Born charges with their ground state (40 atoms, 12 k-points, spin-polarised): 9.3 min on 16 vCPUs (Intel Xeon).", "PBEsol+U DFPT permittivity and Born charges with their ground state (40 atoms, 32 k-points, further k-points of its own for the field's response, spin-polarised): 3.5 min on 16 vCPUs (Intel Xeon).", "Together these used 41 vCPU-hours."]}}